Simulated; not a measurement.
{"formula": "Ag3PO4", "space_group": "P-43n", "property": "the gap in a hybrid made for molecules, with unscreened exchange at long range", "method": {"name": "a long-range corrected hybrid, starting from the crystal as relaxed in r²SCAN", "program": "dft", "settings": {"hybrid": "CAM-B3LYP"}, "run_in": "CAM-B3LYP", "as_run": ["The DFT code calculated the crystal as relaxed in r²SCAN, with no atom moved, in CAM-B3LYP, which has 19% exact exchange at short range and 65% at long range, with parameters fitted to molecules."], "in_general": "CAM-B3LYP (Yanai et al., 2004) and LC-ωPBE (Vydrov and Scuseria, 2006) lack a crystal's screening. Spin–orbit coupling and zero-point motion are left out. Allowing for those, in our tests CAM-B3LYP's gaps were 1 to 3 eV too wide in semiconductors and main-group oxides, and LC-ωPBE's 4 to 5, reaching 5 and 7 with partly filled d shells. CAM-B3LYP was within about 1 eV in alkali halides and alkaline-earth fluorides. The DFT code gives the levels and the moments. Our own scripts find the band edges, taking levels between the k-mesh's points from a like hybrid of shorter range."}, "notes": ["The DFT code calculated the crystal as relaxed in r²SCAN, with no atom moved, in CAM-B3LYP, which has 19% exact exchange at short range and 65% at long range, with parameters fitted to molecules."], "structure": {"cell": {"a": 6.019}, "sites": [["Ag", "6c", 0.25, 0.5, 0], ["P", "2a", 0, 0, 0], ["O", "8e", 0.1488, 0.1488, 0.1488]], "relaxed_in": "r²SCAN", "starting_structure": "a measured one from the Crystallography Open Database"}, "values": {"band_gap_by_CAM-B3LYP_in_eV": 4.99}, "notes_on_the_results": {"notes": ["Band gap (CAM-B3LYP): 4.99 eV, indirect, from M to Γ. The least direct gap is 5.14 eV, at Γ. r²SCAN's own gap is 0.59 eV, and its least direct gap is 0.72 eV."]}, "run_times": {"this_calculation": ["CAM-B3LYP single point (16 atoms, 5×5×5 k-mesh): 54 s on 16 vCPUs (Intel Xeon).", "The DFT code, double-range-separated hybrid single point with band energies (16 atoms, 5×5×5 k-mesh, bands at 2 k-points): 97 s on 16 vCPUs (Intel Xeon).", "Together these used 40 vCPU-minutes."]}}